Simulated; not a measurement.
{"film": "amorphous Ga–Zn oxide (Ga:Zn = 1:2)", "defect": "one added H", "method": "Plane-wave PAW DFT in VASP 6.6.1, with the potentials In_d, Ga_d_GW, Zn, O and H, at 450 eV, in a periodic amorphous cell of about 72 metal atoms, made self-consistent at the one k-point (¼, ¼, ¼). Each run begins with a rough one in PBEsol, which in a charged cell gives a BRMIX warning, as it starts from neutral atoms. Every run is a single point at a structure that r²SCAN relaxed in our DFT code, in a cell that a learned potential had quenched. A defect's structure is a minimum from a search about one site. It needn't be the lowest there, nor its charge the stable one. The cell has one defect for about 100 O, and a uniform background cancels any charge. Its O are matched to the perfect film's by the least movement, which also names any vacant site, and a distance from the defect is from the nearest of that site and its H. r²SCAN and LAK are meta-GGAs, and HSE06 is a screened hybrid. A quadrupole coupling, as NMR sees it, is C_Q = eQV_zz/h, where V_zz is the largest principal value in size of the electric field gradient at the nucleus, with the atoms at rest and no spin. η is that tensor's asymmetry, from 0 to 1, and near 1 the sign of C_Q means little. Q is 2.85783 for ²H, −25.58 for ¹⁷O, 772 for ¹¹⁵In, 107 for ⁷¹Ga and 122 for ⁶⁷Zn, in mb (Pyykkö, Mol. Phys. 116, 1328, 2018), the last good to 8%. The cores are frozen, so their polarisation is left out. The atoms described are any H, any hydroxyl's O, the nearest metal to any H on metal and, where electrons are trapped, the nearby metal or pair of metals whose spheres gain most s electrons in r²SCAN. Beside an H, those must also match the metals that hold the electrons in our DFT code. If that leaves no O or no metal, the most changed one is added, which is that within 4 Å whose 1s level the defect moves most, up or down. In, Ga and Zn count as bonded to O within 2.65, 2.35 and 2.5 Å, and to H within 2.45, 2.2 and 2.25, and H to O within 1.3.", "film's_making": "The film is modelled by 7 cubic, periodic and stoichiometric cells of 156 atoms, with no surface and no hydrogen of their own. A learned potential cooled each from a melt, at 30 K/ps from 1,900 to 700 K, at no pressure. Most compositions were cooled more slowly, but those like this one then tend to crystallise. 1 more of this film's cells was dropped for beginning to crystallise. r²SCAN relaxed the cells to zero pressure, though a cube keeps a shear stress of about 1 GPa, and aged them: it put a vacancy (neutral, and +2) or a proton at each O, or a hydride beside each metal atom, relaxed, undid that and relaxed again, and kept any form that was over 0.04 eV lower with no O–O or metal–metal bond. A wider search can still find lower ones. A sputtered or ALD film isn't made so, and its structure may differ.", "known_errors": "Against PySCF's r²SCAN with all electrons in 11 small molecules, the gradients at In, Ga and Zn were on average 10 to 12% too small with the usual potentials, and 2 to 4% with semicore ones, which free the next s and p shells. With either they were about 4% too small at O, and 3% too large at H. In four cells of amorphous InGaZnO₄, semicore potentials raised In's by 10%, Ga's by 9% and Zn's by 4%. No value here is corrected for that. In five defects' cells with the usual potentials, a cutoff of 600 eV or four k-points moved an element's in r²SCAN by under 1% on average. No larger cell was tried, and no second code has repeated a film.", "lab_check": "Against seven measured couplings of Zn, Ga and O in crystalline oxides and hydroxides, r²SCAN's median miss was 20%, which misses our bar of 15%, LAK's 20% and HSE06's 18%. r²SCAN's were 20 to 26% too small at three Ga, 43% at the one Zn, and up to 17% too large at three O. With semicore potentials, which we tried afterwards, its median miss was 18%. We found none at In or H, or in a film.", "series": "Quadrupole couplings: added H atoms in amorphous Ga–Zn oxide (Ga:Zn = 1:2)", "cell": {"name": "cell 5, site 138", "atoms_with_no_defect": "Ga24 Zn48 O84", "side_Å": 12.67, "film's_density_g/cm³": 5.14}, "charge": "−1", "hydrogen_is": "H on metal", "atoms_within_4_Å_of_the_defect_or_described_below,_by_their_numbers_in_this_cell,_xyz_in_Å": "H 156: 0.00 0.00 0.00; Zn 66: -0.26 0.66 1.38; O 153: -0.38 -2.41 -0.77; O 138: -0.43 2.71 0.37; Ga 9: 0.65 -1.80 -2.15; Zn 36: -0.52 1.15 -2.73; O 115: 1.37 0.76 2.63; O 151: 1.24 1.90 -2.18; Zn 27: 1.32 2.84 -0.52; O 130: -1.69 0.55 2.67; O 85: 2.36 -1.23 -1.81; O 112: -2.16 1.54 -1.90; Ga 7: -2.23 -2.53 -0.61; O 121: 0.17 -0.50 -3.39; O 86: -3.37 -1.17 -0.15; Zn 41: -3.45 0.61 -0.74; Zn 29: 2.35 0.43 -2.73; O 146: 2.95 2.20 0.39; Ga 2: -2.03 3.10 -0.50; Ga 0: 3.02 1.36 1.97", "about_this_form": ["This form came from a search for H on metal, which usually isn't the lowest at this charge: in r²SCAN a hydroxyl beside a metal–metal bond is often lower."], "nuclei": [{"nucleus": "²H of atom 156", "is": "an H on metal", "neighbours_(and_how_many_O_each_metal_has)": "Zn at 1.55 Å (3 O); nearest O at 2.56 and 2.77 Å", "C_Q_MHz": {"r²SCAN": 0.071, "LAK": 0.074, "HSE06": 0.072}, "η": {"r²SCAN": 0.01, "LAK": 0.01, "HSE06": 0.01}}, {"nucleus": "¹⁷O of atom 138", "is": "the most changed O within 4 Å", "neighbours_(and_how_many_O_each_metal_has)": "Ga at 1.86 Å (5 O), Zn at 1.97 Å (4 O), Zn at 1.99 Å (4 O), Zn at 2.28 Å (3 O)", "from_the_defect_Å": 2.77, "in_the_perfect_film": "Ga at 1.90 Å (5 O), Zn at 1.96 Å (4 O), Zn at 2.02 Å (4 O), Zn at 2.12 Å (4 O)", "moved_from_there_Å": 0.12, "in_the_perfect_film_in_r²SCAN": {"C_Q_MHz": -3.25, "η": 0.94}, "C_Q_MHz": {"r²SCAN": -3.76, "LAK": -3.64, "HSE06": -3.91}, "η": {"r²SCAN": 0.11, "LAK": 0.14, "HSE06": 0.1}}, {"nucleus": "⁶⁷Zn of atom 66", "is": "the nearest metal to an H on metal", "neighbours": "O at 1.92, 2.06 and 2.28 Å; H at 1.55 Å; nearest metal Zn at 3.26 Å", "from_the_defect_Å": 1.55, "in_the_perfect_film": "O at 1.88, 1.94, 1.96 and 2.26 Å; nearest metal Zn at 2.85 Å", "moved_from_there_Å": 0.78, "in_the_perfect_film_in_r²SCAN": {"C_Q_MHz": 37.2, "η": 0.27}, "C_Q_MHz": {"r²SCAN": -36.7, "LAK": -36.5, "HSE06": -38.7}, "η": {"r²SCAN": 0.66, "LAK": 0.68, "HSE06": 0.63}}], "other_atoms_within_4_Å": {"columns": "the atom (and its neighbours), its distance from the defect in Å, C_Q in MHz in the perfect film in r²SCAN, the same here in r²SCAN, LAK and HSE06, and η here in r²SCAN", "rows": ["O 153 (Ga2Zn) 2.56 4.55 5.59 5.36 5.67 0.59", "Ga 9 (4 O) 2.88 16.1 17.3 17.4 18.0 0.67", "Zn 36 (4 O) 3.01 -22.0 -23.9 -24.2 -24.9 0.90", "O 115 (GaZn3) 3.06 2.33 1.55 1.49 1.58 0.22", "O 151 (Zn4) 3.14 -1.29 -1.06 -0.94 -1.14 0.64", "Zn 27 (4 O) 3.18 -17.6 15.1 15.3 15.3 0.59", "O 130 (Zn3) 3.21 4.62 4.81 4.44 4.99 0.19", "O 85 (GaZn2) 3.22 3.93 4.05 3.75 4.15 0.46", "O 112 (GaZn3) 3.26 3.15 3.09 2.89 3.19 0.26", "Ga 7 (4 O) 3.43 11.7 13.0 12.9 13.4 0.43", "O 121 (GaZn3) 3.43 2.96 2.96 2.64 3.11 0.40", "O 86 (Ga2Zn) 3.57 5.79 5.86 5.41 6.09 0.54", "Zn 41 (4 O) 3.58 -22.0 -21.7 -21.9 -22.8 0.45", "Zn 29 (4 O) 3.62 48.9 48.8 49.6 49.3 0.24", "O 146 (GaZn2) 3.70 5.52 5.49 5.05 5.69 0.18", "Ga 2 (5 O) 3.73 15.4 20.2 20.7 20.9 0.63", "Ga 0 (4 O) 3.85 -19.1 -18.1 -18.2 -19.0 0.88"]}, "run_times": ["r²SCAN ground state, with core levels and field gradients, in VASP, 2 runs (156 to 157 atoms): 361 to 606 s each on 16 vCPUs (AMD EPYC, Intel Xeon).", "LAK ground state, with core levels and field gradients, in VASP (157 atoms): 551 s on 16 vCPUs (AMD EPYC).", "HSE06 ground state, with core levels and field gradients, in VASP (157 atoms): 3,277 s on 16 vCPUs (AMD EPYC)."]}